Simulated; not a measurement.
{"material": "amorphous Sn₆₆In₁₆Si₁₂Zn₆ oxide", "family": "amorphous oxide semiconductors", "design": {"base": "Sn", "second": "Zn", "second_percent": 6, "third": "In", "third_percent": 16, "fourth": "Si", "fourth_percent": 12}, "nominal_atomic_percent": {"In": 5.59, "O": 65.03, "Si": 4.2, "Sn": 23.08, "Zn": 2.1}, "method": "One cell of this glass, which learned potentials quenched from the melt and DFT then relaxed. One cell's values scatter about the glass's. Springs kept the hot anions from pairing. So fast a quench leaves more disorder than a real glass has, and the composition may really crystallise or unmix. VASP then calculated the cells in r²SCAN+rVV10 at one k-point, without spin. A cell counts as relaxed if no force is over 0.15 eV/Å. A learned potential proposes how the ions follow a strain or a field, and directions in which it slides are pinned. That can leave one cell's modulus a fifth too high. The moduli are Voigt's averages, an upper bound. Neighbours are counted within 1.32 times the cation's usual distance to its three nearest anions, and their means are over the cations. The mean bond length averages each kind of bond's median. The formation energy is from the elements' crystals and molecules, whose runs had their own cutoff and k-meshes, with no correction. The electrons' responses are plain r²SCAN's. ε∞ is from our DFT code, by perturbation theory on a 3×3×3 mesh, with the cells as VASP had relaxed them. The ions' part of κ is VASP's, with Born charges from a finite field at one k-point. The spectrum is VASP's, of independent electrons on a 3×3×3 mesh, with the empty bands raised by HSE06's shift. Tauc's line is fitted where α is 30,000 to 200,000 per cm, and no gap is given where it ends well below the cells' lowest transitions. The index is at 633 nm, from our DFT code's ε∞, with that spectrum's dispersion.", "check_against_measurements": {"summary": "Against measurements on dense films and bulk glasses of oxides and oxynitrides, this method's mean error, and its root-mean-square error in a change, were: density 1% low and 5% (45 cases); Young's modulus 18% low and 21% (29 cases); index 1% high and 3% (34 cases); dielectric constant κ 3% low and 37% (76 cases); Tauc gap 13% low and 23% (31 cases, and 1 with no value). Over amorphous materials of all sorts, they were 1% high and 2% for 50 bond lengths, and 1% high and 13% for 53 coordination numbers. No formation energy or thermal conductivity was compared. Those cases had ε∞ from VASP's finite field at one k-point, so the index and κ with our DFT code's ε∞ haven't been compared with measurements.", "properties": {"density": {"bar": "met", "least_change_taken_as_resolved": "12%"}, "Young's modulus": {"bar": "missed, with an error in a change of 21% (23% among films), against a bar of 11% and 64% for predicting no change", "least_change_taken_as_resolved": "26%"}, "refractive index": {"bar": "missed, with an error in a change of 4.1% among films, against a bar of 3.5% and 19% for predicting no change", "least_change_taken_as_resolved": "7%"}, "dielectric constant κ": {"bar": "missed, with an error in a change of 37% (45% among films), against a bar of 15% and 90% for predicting no change", "least_change_taken_as_resolved": "57%"}, "mean bond length": {"bar": "missed, with an error in a change of 2.7% among films, against a bar of 2% and 22% for predicting no change", "least_change_taken_as_resolved": "4%"}, "mean coordination number": {"bar": "missed, with an error in a change of 13% (15% among films), against a bar of 10% and 69% for predicting no change", "least_change_taken_as_resolved": "17%"}}}, "atoms_in_the_cell": {"In": 6, "O": 65, "Si": 4, "Sn": 23, "Zn": 2}, "density_g_per_cm3": 6.371, "youngs_modulus_gpa": 139.557, "mean_coordination": 5.686, "mean_bond_length_angstrom": 2.053, "formation_energy_ev_per_atom": -1.895, "static_dielectric_constant": 14.573, "refractive_index": 2.096, "bulk_modulus_gpa": 126.91, "shear_modulus_gpa": 52.994, "electronic_dielectric_constant": 4.197, "hse06_gap_between_levels_at_gamma_ev": 2.533, "failures": [], "structure_from_the_learned_potential": {"cubic_cell_side_angstrom": 10.72, "positions_angstrom": {"In": [[3.011, 10.299, 2.206], [7.767, 8.21, 7.073], [5.584, 8.182, 3.87], [2.133, 1.787, 5.312], [1.49, 5.003, 7.098], [1.081, 3.164, 9.595]], "O": [[2.362, 3.167, 0.647], [1.997, 1.113, 9.507], [5.655, 5.08, 4.298], [0.045, 6.357, 6.551], [0.916, 5.29, 1.455], [6.686, 10.613, 0.273], [3.748, 3.133, 5.532], [5.926, 1.836, 3.757], [2.335, 9.751, 0.316], [3.279, 9.608, 8.575], [9.43, 6.073, 0.372], [3.112, 1.259, 7.178], [9.903, 7.383, 2.647], [8.095, 3.722, 9.391], [10.608, 9.929, 8.619], [1.179, 7.62, 4.282], [6.089, 2.083, 6.972], [5.225, 6.855, 2.225], [2.618, 3.786, 8.295], [3.808, 5.991, 10.436], [0.951, 3.47, 5.777], [4.963, 9.885, 2.856], [10.474, 8.948, 0.654], [5.127, 4.854, 7.192], [0.463, 2.973, 2.882], [7.952, 4.182, 6.057], [7.898, 10.518, 6.501], [2.814, 6.33, 6.146], [10.072, 5.018, 4.112], [4.235, 7.312, 8.382], [10.288, 1.665, 9.654], [1.204, 1.002, 1.627], [1.339, 7.467, 9.478], [9.974, 8.721, 5.949], [6.595, 2.328, 0.852], [7.455, 8.05, 3.006], [7.901, 5.063, 2.462], [1.855, 8.847, 6.635], [5.063, 10.055, 6.502], [3.618, 8.133, 4.608], [7.152, 6.152, 7.923], [9.243, 7.518, 8.523], [8.119, 6.909, 5.44], [4.673, 1.068, 9.133], [5.075, 3.673, 9.372], [9.32, 2.892, 1.302], [4.612, 4.094, 1.836], [8.975, 2.07, 4.285], [2.905, 5.64, 3.582], [2.288, 10.68, 4.159], [5.076, 8.543, 0.043], [5.793, 7.585, 5.977], [4.232, 1.127, 1.315], [2.918, 2.47, 3.23], [2.454, 7.507, 1.323], [7.909, 0.989, 8.793], [0.367, 0.604, 6.02], [9.331, 0.354, 0.901], [6.733, 9.181, 8.766], [7.83, 0.098, 2.966], [6.82, 5.899, 10.398], [7.712, 8.297, 0.485], [0.006, 4.795, 8.818], [10.309, 10.156, 3.348], [9.45, 2.486, 7.128]], "Si": [[1.808, 2.509, 2.053], [2.605, 6.836, 4.625], [6.518, 9.132, 10.418], [3.196, 0.495, 8.62]], "Sn": [[9.953, 6.935, 4.698], [9.65, 0.598, 7.522], [3.563, 5.856, 1.707], [6.574, 5.615, 5.931], [8.784, 5.624, 9.233], [3.251, 8.11, 10.083], [4.324, 3.004, 7.459], [5.34, 5.726, 9.051], [7.097, 6.572, 1.548], [6.089, 0.649, 2.06], [0.534, 10.676, 10.524], [4.635, 2.736, 0.291], [0.492, 7.115, 0.752], [9.846, 1.341, 2.64], [8.923, 9.169, 2.073], [3.922, 8.425, 6.738], [4.711, 3.437, 3.814], [9.727, 3.508, 5.418], [9.803, 4.716, 2.074], [8.332, 2.004, 10.499], [0.314, 8.043, 7.762], [6.221, 0.251, 7.838], [0.808, 9.64, 4.982]], "Zn": [[7.635, 3.075, 7.647], [7.407, 0.959, 4.829]]}}, "structure_relaxed_by_dft": {"cubic_cell_side_angstrom": 10.702, "positions_angstrom": {"In": [[3.011, 10.244, 2.198], [7.754, 8.21, 7.061], [5.576, 8.161, 3.873], [2.133, 1.792, 5.294], [1.48, 4.997, 7.095], [1.07, 3.172, 9.598]], "O": [[2.359, 3.157, 0.649], [1.992, 1.121, 9.487], [5.663, 5.08, 4.282], [0.03, 6.342, 6.534], [0.953, 5.282, 1.444], [6.674, 10.594, 0.278], [3.74, 3.155, 5.521], [5.922, 1.839, 3.753], [2.333, 9.739, 0.3], [3.27, 9.591, 8.555], [9.44, 6.056, 0.364], [3.123, 1.259, 7.157], [9.894, 7.365, 2.632], [8.081, 3.72, 9.378], [10.597, 9.912, 8.6], [1.172, 7.6, 4.275], [6.072, 2.086, 6.958], [5.184, 6.831, 2.232], [2.609, 3.779, 8.289], [3.785, 5.977, 10.421], [0.953, 3.471, 5.765], [4.961, 9.858, 2.857], [10.452, 8.942, 0.644], [5.116, 4.857, 7.181], [0.474, 2.964, 2.895], [7.94, 4.182, 6.036], [7.892, 10.504, 6.493], [2.807, 6.322, 6.15], [10.049, 5.013, 4.093], [4.229, 7.301, 8.372], [10.267, 1.662, 9.624], [1.191, 0.994, 1.617], [1.342, 7.445, 9.462], [9.951, 8.715, 5.935], [6.584, 2.325, 0.855], [7.446, 8.022, 3.007], [7.887, 5.034, 2.435], [1.852, 8.835, 6.619], [5.069, 10.032, 6.485], [3.603, 8.119, 4.596], [7.147, 6.146, 7.917], [9.227, 7.518, 8.514], [8.099, 6.91, 5.427], [4.674, 1.057, 9.13], [5.064, 3.664, 9.355], [9.334, 2.895, 1.29], [4.599, 4.085, 1.827], [8.967, 2.057, 4.272], [2.896, 5.604, 3.593], [2.283, 10.665, 4.138], [5.073, 8.511, 0.047], [5.775, 7.572, 5.974], [4.216, 1.106, 1.31], [2.929, 2.453, 3.227], [2.449, 7.519, 1.347], [7.892, 0.986, 8.782], [0.372, 0.61, 6.01], [9.305, 0.359, 0.896], [6.719, 9.166, 8.75], [7.814, 0.084, 2.965], [6.802, 5.889, 10.389], [7.705, 8.275, 0.486], [10.7, 4.793, 8.8], [10.29, 10.13, 3.341], [9.431, 2.489, 7.113]], "Si": [[1.812, 2.493, 2.055], [2.596, 6.815, 4.622], [6.513, 9.112, 10.401], [3.193, 0.497, 8.604]], "Sn": [[9.928, 6.928, 4.683], [9.64, 0.61, 7.516], [3.515, 5.83, 1.704], [6.565, 5.614, 5.924], [8.768, 5.622, 9.216], [3.246, 8.101, 10.064], [4.311, 3.014, 7.442], [5.326, 5.718, 9.044], [7.053, 6.551, 1.56], [6.076, 0.644, 2.064], [0.533, 10.663, 10.498], [4.627, 2.717, 0.29], [0.5, 7.114, 0.753], [9.842, 1.334, 2.63], [8.9, 9.15, 2.063], [3.914, 8.41, 6.725], [4.709, 3.442, 3.806], [9.71, 3.503, 5.399], [9.8, 4.717, 2.063], [8.314, 2.003, 10.485], [0.316, 8.029, 7.747], [6.208, 0.258, 7.826], [0.808, 9.628, 4.97]], "Zn": [[7.615, 3.082, 7.634], [7.397, 0.951, 4.819]]}}, "run_times": ["r²SCAN response to a field in our DFT code, 4 runs (98 to 100 atoms): 28 to 35 s each on one H100."]}